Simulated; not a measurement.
{"formula": "Ba6MgAu2", "space_group": "Immm", "property": "electric field gradients and quadrupole couplings", "method": {"name": "r²SCAN", "program": "dft", "known_error": "These runs use the DFT code's usual PAW data, as the ground state did."}, "notes": ["The gradients are for atoms at rest. Vzz is the tensor's principal value of largest size. A coupling is the size of eQVzz/h, for the isotope's tabulated quadrupole moment Q (Stone, IAEA, INDC(NDS)-0833, 2021). A site's number counts its element's sites in the structure's order.", "Spin–orbit coupling is left out, which can move the gradients at and beside Au. In our tests it moved some heavy elements' by next to nothing, and Bi's in Bi₂Se₃ by over half.", "The gradients are those of the magnetic state, whose order, uneven filling of the orbitals or slight distortion can give a site a gradient or an asymmetry that the structure's symmetry forbids. Where it makes a site's atoms differ, the largest is given. An NQR line leaves out the hyperfine field of that order, which would split it.", "The remaining notes are on the crystal's structure and ground state.", "r²SCAN can give a metal moments that are too large, or that the real one lacks, and can choose the wrong order."], "caution": "Some of these results are doubtful; see the notes after them.", "structure": {"cell": {"a": 11.013, "b": 11.697, "c": 12.312}, "sites": [["Ba", "8l", 0, 0.1888, 0.2385], ["Ba", "8m", 0.3179, 0, 0.3372], ["Ba", "8n", 0.2886, 0.1735, 0], ["Mg", "2a", 0, 0, 0], ["Mg", "2c", 0.5, 0.5, 0], ["Au", "4g", 0, 0.3203, 0], ["Au", "4j", 0.5, 0, 0.1239]], "relaxed_in": "r²SCAN", "starting_structure": "a calculated one from the Alexandria database"}, "values": {"sites": {"Ba1": {"Vzz_1e21_V_per_m2": -3.67, "asymmetry": 0.82, "isotope": "137Ba", "quadrupole_coupling_size_MHz": 20.9, "highest_NQR_line_MHz": 11.6}, "Ba2": {"Vzz_1e21_V_per_m2": -2.12, "asymmetry": 0.28, "isotope": "137Ba", "quadrupole_coupling_size_MHz": 12.1, "highest_NQR_line_MHz": 6.14}, "Ba3": {"Vzz_1e21_V_per_m2": -6.28, "asymmetry": 0.11, "isotope": "137Ba", "quadrupole_coupling_size_MHz": 35.8, "highest_NQR_line_MHz": 18.0}, "Mg1": {"Vzz_1e21_V_per_m2": 0.78, "asymmetry": 0.12, "isotope": "25Mg", "quadrupole_coupling_size_MHz": 3.74, "highest_NQR_line_MHz": 1.12}, "Mg2": {"Vzz_1e21_V_per_m2": 0.14, "asymmetry": 0.26, "isotope": "25Mg", "quadrupole_coupling_size_MHz": 0.677, "highest_NQR_line_MHz": 0.201}, "Au1": {"Vzz_1e21_V_per_m2": 9.38, "asymmetry": 0.74, "Vzz_axis": "along c", "isotope": "197Au", "quadrupole_coupling_size_MHz": 124, "highest_NQR_line_MHz": 67.5}, "Au2": {"Vzz_1e21_V_per_m2": 12.1, "asymmetry": 0.94, "Vzz_axis": "along a", "isotope": "197Au", "quadrupole_coupling_size_MHz": 161, "highest_NQR_line_MHz": 91.3}}}, "ground_state": {"method": "r²SCAN", "program": "dft", "energy_above_hull_meV_per_atom": null, "magnetic_order": "ferromagnetic"}, "notes_on_the_results": {"notes": ["By Löwdin's projections in the DFT code, Au1's d orbitals hold 9.71 electrons, and dxy + dx²−y² − (dxz + dyz)/2 − dz² is +0.02, with z along the axis of Vzz; Au2's d orbitals hold 9.72 electrons, and dxy + dx²−y² − (dxz + dyz)/2 − dz² is +0.01, with z along the axis of Vzz. These counts move charge from anions to cations, so they compare only between sites with like neighbours, and to about 0.03 electron. A positive imbalance makes Vzz more positive, but uneven p orbitals, which aren't counted, often outweigh it.", "The gradient at Au1 and Au2 is less sure than the known error says. Those of linear gold(I) were 11 to 38% too small, and those of square-planar gold(III) up to 1.9 mm/s off, most of all where the measured one is near zero.", "At Ba1, Ba2, Ba3, Mg1 and Mg2, a coarser mesh of k-points may change the gradient by up to a quarter, or by 0.04 × 10²¹ V/m² where it is small.", "Where the asymmetry is near 1, Vzz's sign and axis say little.", "The remaining notes are on the crystal's structure and ground state.", "We don't give the energy above the hull, which is in doubt."]}, "run_times": {"this_property": ["r²SCAN single point with electric field gradients (18 atoms, 256 k-points, spin-polarised): 12 min on 16 vCPUs (Intel Xeon).", "r²SCAN single point with electric field gradients on a coarser k-mesh as a check (18 atoms, 108 k-points, spin-polarised): 3.1 min on 16 vCPUs (Intel Xeon).", "r²SCAN single point, 2 runs (18 atoms, 108 k-points, spin-polarised): 4.5 to 11 min each on 16 vCPUs (AMD EPYC).", "Together these used 8.2 vCPU-hours."]}}